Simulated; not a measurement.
{"material": "amorphous Si₆₈Al₂₁Y₁₁ oxide", "nominal_atomic_percent": {"Al": 7.39, "O": 64.79, "Si": 23.94, "Y": 3.87}, "how_its_cells_were_made": "The learned potential PET-MAD-S 1.6 cooled 6 melts of about 100 atoms (starting temperature 3900 to 4300 K) at 87 to 95 K/ps, with its pressure corrected to DFT's, to 45% of their starting temperature, and then to 300 K in a few ps. VASP, in r²SCAN+rVV10 without spin, then relaxed each glass's atoms and volume at 0 K. Springs kept the hot anions from pairing. So fast a quench leaves more disorder than a real glass has, and the composition may really crystallise or unmix.", "cell": "Number 1 of 6. One cell's values scatter about the glass's.", "atoms_in_the_cell": {"Al": 8, "O": 66, "Si": 24, "Y": 4}, "structure": {"method": "A learned potential's quench, last relaxed in r²SCAN+rVV10 by our DFT code.", "cubic_cell_side_angstrom": 11.15, "positions_angstrom": {"Al": [[9.45, 9.47, 3.96], [5.36, 1.14, 0.43], [10.97, 3.38, 2.29], [8.56, 2.25, 6.76], [9.95, 7.92, 6.84], [1.97, 5.44, 3.23], [7.17, 0.12, 5.16], [2.45, 5.41, 0.36]], "O": [[3.56, 8.07, 3.94], [0.45, 0.53, 7.84], [10.38, 1.74, 1.83], [7.5, 10.24, 9.41], [0.95, 6.51, 4.15], [11.1, 7.69, 8.07], [6.62, 1.32, 10.39], [4.09, 7.01, 6.19], [7.96, 7.64, 9.1], [5.48, 4.12, 1.41], [2.95, 6.08, 1.92], [3.8, 9.53, 7.1], [1.2, 10.17, 9.83], [4.14, 3.5, 6.33], [9.87, 6.71, 0.73], [1.36, 4.04, 2.5], [5.57, 6.41, 3.8], [3.57, 0.98, 6.82], [5.14, 8.39, 1.65], [1.47, 1.71, 9.96], [9.16, 8.47, 2.55], [6.84, 6.14, 7.11], [1.08, 0.93, 5.35], [3.0, 2.37, 4.23], [7.88, 4.54, 5.11], [5.69, 10.83, 5.84], [2.53, 3.83, 10.97], [1.23, 9.07, 3.61], [3.78, 1.55, 0.06], [5.36, 0.08, 8.44], [5.34, 10.59, 0.78], [7.86, 1.64, 5.29], [6.27, 1.69, 1.87], [8.99, 9.28, 7.42], [3.39, 5.14, 4.41], [8.41, 4.08, 7.56], [1.73, 8.2, 6.08], [10.26, 2.35, 6.58], [7.72, 1.28, 7.93], [7.74, 10.0, 4.1], [3.78, 6.29, 10.67], [2.94, 9.67, 1.77], [1.41, 0.84, 2.77], [7.13, 5.27, 9.53], [5.42, 7.36, 8.96], [8.77, 5.91, 3.07], [9.8, 5.28, 9.64], [10.44, 8.47, 5.15], [1.69, 2.78, 7.06], [8.48, 10.88, 0.81], [11.02, 10.39, 1.17], [3.8, 8.89, 10.51], [8.53, 3.04, 10.01], [5.38, 3.3, 3.96], [3.65, 2.74, 8.84], [10.25, 0.6, 10.19], [2.84, 7.58, 8.48], [10.25, 10.93, 3.63], [9.31, 6.39, 6.38], [10.23, 4.11, 0.85], [0.88, 6.0, 10.91], [9.71, 9.18, 10.2], [3.16, 10.77, 4.18], [7.34, 7.27, 1.29], [7.72, 3.54, 2.66], [10.07, 3.72, 3.74]], "Si": [[8.49, 4.38, 9.24], [3.26, 2.51, 7.31], [6.81, 6.61, 8.67], [0.83, 7.98, 4.74], [0.62, 0.45, 9.45], [2.79, 9.4, 3.36], [2.87, 2.47, 10.27], [10.5, 5.42, 11.11], [3.98, 3.55, 4.72], [6.82, 0.52, 9.0], [0.53, 1.67, 6.69], [8.13, 5.36, 6.47], [11.06, 0.35, 2.39], [4.26, 6.72, 4.6], [6.11, 3.18, 2.51], [2.18, 0.96, 4.19], [8.66, 4.42, 3.69], [8.81, 7.01, 1.91], [4.62, 10.93, 7.03], [9.86, 10.52, 0.03], [4.23, 9.42, 0.83], [8.56, 9.13, 8.95], [3.11, 8.1, 6.92], [3.99, 7.51, 9.66]], "Y": [[8.45, 2.07, 0.67], [7.09, 9.45, 1.9], [0.74, 8.13, 9.81], [5.28, 6.23, 1.61]]}}, "density": {"method": "The volume that VASP's r²SCAN+rVV10 gave after the learned potential's quench.", "known_error": "It was 4% from the measured density (root mean square) in 45 oxide glasses and dense films.", "g_per_cm3": 2.76}, "thermal_conductivity": {"method": "Calculated by the harmonic theory of Allen and Feldman, in r²SCAN+rVV10 without spin, by our plane-wave PAW DFT code. That relaxed the cell's atoms again at its volume, to 0.003 eV/Å, and found its force constants by perturbation theory, at 500 eV and Γ. They were interpolated to 4×4×4 wavevectors, with the long-ranged forces of the Born charges. A mode's diffusivity sums its couplings to the others by the heat flux, and we gave that sum's delta function a Gaussian's standard deviation of 1.4 meV, which is four spacings of the lower half of the modes. The modes have Bose–Einstein statistics, and the structure is frozen at every temperature. Anharmonicity, the long free paths of sound waves, any electrons' heat and a film's interfaces are left out.", "known_error": "It usually reads low, and it failed its check on films. For about 55 bulk oxide glasses at room temperature, it gave a median 0.8 of the measured value, and 0.65 to 1.1 for eight in ten. About a quarter of those were measured as diffusivities, which we multiplied by our own heat capacities. For 19 oxide and nitride films the median was 0.8 too, but that range was 0.5 to 1.6, and it predicted the changes between one laboratory's films no better than assuming none. In–Zn and In–Ga–Zn oxides read 0.45 to 0.75, and no oxide of Hf or Zr could be checked. Other temperatures are nearly unchecked, and the cold values can be much lower still, as Si₃N₄'s was at 100 K.", "at_300_k_w_per_m_k": 0.939, "along_x_y_and_z_at_300_k_w_per_m_k": [0.904, 1.0, 0.911], "by_temperature_w_per_m_k": {"100 K": 0.473, "150 K": 0.653, "200 K": 0.779, "250 K": 0.871, "300 K": 0.939, "400 K": 1.03, "500 K": 1.09, "600 K": 1.13}}, "dielectric_response": {"method": "Perturbation theory in r²SCAN+rVV10 by our DFT code, on a shifted 2×2×2 mesh, with the ions' part from the harmonic modes at Γ. One soft mode can dominate that part in a cell.", "known_error": "These weren't themselves checked against measurements. In 356 oxide cells both constants were a median 2% above those of a method in VASP, whose static constant erred by about 25% against measured oxides. That one was 1.6 to 1.8 times too high for five of nine films with much La or Zr, and only 0.4 to 0.6 of the four highest measured constants, those of Nb₂O₅, SrTa₂O₆, LaLuO₃ and a bismuth borate.", "electronic_dielectric_constant": 2.47, "static_dielectric_constant": 5.93, "mean_born_charges_e": {"Al": 2.67, "O": -1.71, "Si": 3.23, "Y": 3.49}}, "run_times": ["r²SCAN+rVV10 relaxation, perturbation theory with a field and Allen–Feldman sums in our DFT code (102 atoms): 509 s on 16 vCPUs (AMD EPYC)."]}